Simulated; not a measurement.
{"formula": "Sr3AsCl3", "space_group": "Pm-3m", "property": "band gap", "method": {"name": "HSE06, without phonons or spin–orbit coupling, but for the values that name the coupling", "program": "dft", "known_error": "In our tests on 150 semiconductors to which it gave 1 to 4 eV, HSE06 missed the measured gap by 0.3 eV on average, and was up to about 1 eV too narrow in ionic ones."}, "notes": ["In our tests on 16 gaps under 4 eV, HSE06 with the coupling was 0.2 eV narrower than measured on average, and it can be 1 eV narrower in an ionic crystal."], "structure": {"cell": {"a": 6.053}, "sites": [["Sr", "3c", 0, 0.5, 0.5], ["As", "1b", 0.5, 0.5, 0.5], ["Cl", "3d", 0.5, 0, 0]], "relaxed_in": "r²SCAN+rVV10", "starting_structure": "a calculated one, made by putting other elements into a structure from the Materials Project or the Crystallography Open Database and relaxing it with the learned potential PET-OMat"}, "values": {"band_gap_eV": 2.42, "gap_type": "direct", "valence_top_at": "Γ", "conduction_bottom_at": "Γ", "least_direct_gap_eV": 2.42, "band_gap_with_spin_orbit_eV": 2.36}, "ground_state": {"method": "r²SCAN+rVV10", "program": "dft", "energy_above_hull_meV_per_atom": 17, "band_gap_eV": 1.93, "magnetic_order": "none"}, "notes_on_the_results": {"notes": ["The gap with spin–orbit coupling is HSE06's, less the 0.06 eV that the coupling takes from the gap in r²SCAN on this structure."]}, "run_times": {"this_property": ["HSE06 single point with band energies (7 atoms, 54 k-points, bands at 1 k-point): 9 s on 16 vCPUs (AMD EPYC).", "r²SCAN single point, 2 runs (7 atoms): 7 s (256 k-points) and 8 s (54 k-points) on 4 vCPUs (Intel Xeon).", "r²SCAN single point with band energies, 2 runs (7 atoms, 54 k-points): 6 s (bands at 2 k-points) and 11 s (bands at 19 k-points) on 4 vCPUs (Intel Xeon).", "r²SCAN+SOC single point with band energies (7 atoms, 54 k-points, with a search for the band edges over many further k-points): 8 s on 16 vCPUs (Intel Xeon).", "Together these used 6.7 vCPU-minutes.", "Of these, the runs added for a study of the band edges with spin–orbit coupling (methods run: r²SCAN, r²SCAN+SOC) used 4.3 vCPU-minutes.", "A calculation may also rest on runs that weren't added for it."]}}